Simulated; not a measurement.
{"formula": "CsH2PO4", "space_group": "P2_1/m", "property": "refractive index and optical absorption", "method": {"name": "r²SCAN by independent particles, moved to HSE06's gap, without excitons, local fields, phonons or spin–orbit coupling", "program": "dft", "known_error": "In our tests on 54 crystals with direct gaps over 1.2 eV, it missed the refractive index measured below the gap by 3% on average, while Abbe numbers were about a quarter too high, and absorption near the edge was often only half the measured."}, "notes": ["The onsets share the error of HSE06's gap. In our tests on 19 crystals other than halides to which it gave over 6 eV, HSE06 missed the measured gap, mostly an edge of absorption, by 0.65 eV on average, and was usually too narrow.", "The remaining notes are on the crystal's structure and ground state.", "A measured crystal that otherwise matches it is reported with a distortion to a lower symmetry, which the calculated one lacks.", "The gap in r²SCAN is typically 20 to 30% too narrow, by our tests."], "caution": "The crystal's structure or ground state is in some doubt; see the notes after the results.", "values": {"refractive_index_at_long_wavelengths": 1.54, "electronic_permittivity": 2.37, "refractive_index_at_589_nm": 1.55, "refractive_index_at_589_nm_by_polarisation": {"along b": 1.53, "at 42° from c": 1.55, "at 24° from a": 1.56}, "birefringence_at_long_wavelengths": 0.026, "birefringence_at_589_nm": 0.026, "abbe_number": 81, "onset_of_direct_absorption_at_1_per_μm_eV": 8.47, "onset_above_band_gap_eV": 1.38, "onset_of_direct_absorption_at_10_per_μm_eV": 9.04, "direct_absorption_at_589_nm_per_μm": 0, "efficiency_of_an_ideal_solar_cell_0.5_μm_thick_by_direct_absorption_percent": 0.0}, "measured": ["Measured: refractive index 1.524 (at 589 nm, greatest principal value, optical microscopy).", "Measured: refractive index 1.508 (at 589 nm, least principal value, optical microscopy)."], "structure": {"cell": {"a": 4.916, "b": 6.296, "c": 7.907, "beta": 108.39}, "sites": [["Cs", "2e", 0.4717, 0.25, 0.7341], ["H", "2a", 0, 0, 0], ["H", "2e", 0.676, 0.25, 0.3502], ["P", "2e", 0.028, 0.25, 0.2325], ["O", "2e", 0.3477, 0.25, 0.3191], ["O", "2e", 0.8908, 0.25, 0.3885], ["O", "4f", 0.0851, 0.5486, 0.8792]], "relaxed_in": "r²SCAN", "starting_structure": "a calculated one from the Materials Project"}, "ground_state": {"method": "r²SCAN", "program": "dft", "energy_above_hull_meV_per_atom": 5, "magnetic_order": "none"}, "notes_on_the_results": {"notes": ["Every transition is moved up by 1.10 eV, which makes the least direct gap 7.19 eV, as in HSE06. The band gap in HSE06 is 7.09 eV, and without phonons nothing is absorbed between the two.", "The transition across r²SCAN's least direct gap, at Γ, is forbidden or nearly so: its Kane energy 2|p|²/m is under 0.01 eV. The first transition at that point whose mean Kane energy is 1 eV or more lies 1.42 eV higher.", "Direct absorption that is under 1 per μm, but can still matter in a thick piece, begins at the least direct gap of 7.19 eV.", "Some polarisation reaches 1 per μm at 8.36 eV, and at 8.58 eV all of them do, a spread of 0.22 eV. The first polarisation lies along b and the last at 18° from c, 90° apart.", "Up to 14 eV, the mean ε₂, smoothed, has peaks of 1.9 at 11.0 eV and 2.5 at 13.2 eV.", "The remaining notes are on the crystal's structure and ground state.", "The crystal lies 5 meV per atom above another structure of this formula, one from the Materials Project in space group P2_1/c."]}, "run_times": {"this_property": ["HSE06 single point with band energies (16 atoms, 24 k-points, bands at 4 k-points): 12 s on 16 vCPUs (AMD EPYC).", "r²SCAN single point with independent-particle optics, 2 runs (16 atoms, 72 k-points): 16 s (1 k-point for the optics, 34 empty bands) and 2.8 min (53 empty bands) on 4 vCPUs (AMD EPYC).", "Together these used 16 vCPU-minutes."]}}